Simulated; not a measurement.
{"formula": "LaMg3Cu", "space_group": "P2_1/m", "property": "plasma frequency and Fermi velocity", "method": {"name": "r²SCAN", "program": "The DFT code and BoltzTraP2 26.3.1", "known_error": "In our tests on 28 metals, its plasma frequencies missed the measured ones by 13% in the median and were mostly too high, most of all in the magnets Fe and FeSn, at 1.7 and 2.6 times the measured."}, "notes": ["BoltzTraP2 interpolated the bands from 5170 irreducible k-points. The sums over the Fermi surface are at 300 K, without spin–orbit coupling. The plasma frequency is Drude's, unscreened. All electrons are taken to have one mean free path λ, which isn't calculated. Correlations that make electrons heavier are left out."], "values": {"plasma_frequency_eV": 3.05, "rms_fermi_velocity_1e5_m_per_s": 4.06, "resistivity_times_mean_free_path_1e-16_ohm_m2": 23.1, "lowest_plasma_frequency_eV": 2.65, "highest_plasma_frequency_eV": 3.27, "resistivity_times_mean_free_path_along_best_axis_1e-16_ohm_m2": 20.8, "resistivity_times_mean_free_path_along_worst_axis_1e-16_ohm_m2": 28.3}, "structure": {"cell": {"a": 5.688, "b": 5.953, "c": 7.496, "beta": 111.8}, "sites": [["La", "2e", 0.0883, 0.25, 0.3782], ["Mg", "2e", 0.0447, 0.25, 0.8872], ["Mg", "4f", 0.4841, 0.5049, 0.1989], ["Cu", "2e", 0.6638, 0.25, 0.5367]], "relaxed_in": "r²SCAN", "starting_structure": "a calculated one from the Alexandria database"}, "ground_state": {"method": "r²SCAN", "program": "dft", "energy_above_hull_meV_per_atom": 51, "magnetic_order": "none"}, "notes_on_the_results": {"notes": ["The plasma frequency is 3.27 eV along b, 3.18 at 2° from [10−1] and 2.65 at 15° from [101], with a root mean square of 3.05. On their own k-mesh, these sums have 0.51 states per eV and atom at the Fermi level.", "The resistivity times λ is 20.8 × 10⁻¹⁶ Ω m² along b, 21.6 along [10−1] and 28.3 at 16° from [101], with a harmonic mean of 23.1."]}, "run_times": {"this_property": ["r²SCAN single point with band energies, 13 runs (10 atoms, 192 k-points): from 11 s (bands at 104 k-points) to 41 s (bands at 1,292 k-points) on 16 vCPUs, summing to 5.6 min.", "BoltzTraP2, band interpolation and Boltzmann transport, 4 runs (10 atoms): from 3 s (5 bands, 104 irreducible k-points) to 16 s (6 bands, 1,860 irreducible k-points) on 4 vCPUs (AMD EPYC), summing to 27 s.", "BoltzTraP2, band interpolation and Boltzmann transport (10 atoms, 6 bands, 5,170 irreducible k-points): 53 s on 32 vCPUs (AMD EPYC).", "Together these used 2.0 vCPU-hours."]}}